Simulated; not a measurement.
{"formula": "HgCdS2", "space_group": "Pmn2_1", "property": "surface energy and band edges", "of": {"face": "(0 1 0)", "terminations": ["half a plane of HgS, with HgS at 1.22 Å beneath it as cut", "half a plane of HgS, with CdS at 2.40 Å beneath it as cut"]}, "method": {"name": "r²SCAN+rVV10 on a slab, with HSE06 for the band edges that are marked so", "program": "dft", "known_error": "In our tests on ten faces, ionisation energies were on average 0.4 eV off in HSE06 and 0.8 in r²SCAN, and up to 1.1 and 1.7 too low (MgO), and seven faces' affinities 0.3 and 0.4 eV off on average, and up to 0.9 and 1.2; the surface energy is untested."}, "notes": ["The cut leaves half of one plane on each side, and a face that ends in a whole plane can have very different values.", "The cut breaks 8.9 Hg–S (2.55 Å) and 1.8 Cd–S (2.53 Å) bonds per nm², for the two new faces together.", "The slab's two sides differ, so its energy and stress are their means, and any pair of numbers is in the order of the terminations.", "The slab is bare and stoichiometric. A learned potential (PET-OMat) chose its cut and starting positions, from which r²SCAN+rVV10 relaxed it, with its middle held. A reconstruction may have been missed.", "The values leave out spin–orbit coupling.", "The remaining notes are on the crystal's structure and ground state.", "Without spin–orbit coupling, a narrow gap in r²SCAN+rVV10 of a compound of Sb, Te, Hg or Tl can be too wide as well as too narrow."], "caution": "Some of these results are doubtful; see the notes after them.", "values": {"mean_surface_energy_J_per_m2": 0.51, "ionisation_energy_eV": [5.95, 6.46], "electron_affinity_eV": [5.34, 5.84], "ionisation_energy_hse06_eV": [6.31, 6.83], "electron_affinity_hse06_eV": [5.07, 5.59], "mean_tensile_surface_stress_averaged_over_directions_N_per_m": 0.1, "outer_atoms_move_out_from_slab_middle_A": [{"Hg": -0.81, "S": 0.04}, {"Hg": -0.86, "S": 0.29}]}, "structure": {"cell": {"a": 4.162, "b": 7.18, "c": 6.78}, "sites": [["Hg", "2a", 0, 0.0849, 0], ["Cd", "2a", 0, 0.4174, 0.4981], ["S", "2a", 0, 0.0846, 0.6222], ["S", "2a", 0, 0.4207, 0.1242]], "relaxed_in": "r²SCAN+rVV10", "starting_structure": "a calculated one from the Alexandria database", "slab": {"atoms": 48, "thickness_A": 21.5, "surface_cell": {"a": 6.78, "b": 8.32, "gamma": 90.0}}}, "ground_state": {"method": "r²SCAN+rVV10", "program": "dft", "energy_above_hull_meV_per_atom": 25, "magnetic_order": "none"}, "notes_on_the_results": {"notes": ["Relaxing moves Hg atoms by up to 1.1 Å, so the values are of a face that has rearranged, and may no longer end as it was cut.", "Another cut of this face gives 0.43 J/m², as the mean of its two sides."]}, "run_times": {"this_property": ["The learned potential PET-OMat, first guess at the structure, which DFT may not use (8 atoms): 15 s on 4 vCPUs (AMD EPYC).", "The learned potential PET-OMat, screening and relaxations of candidate slabs, 4 runs (at most 128 atoms): from 23 s (1 face) to 2.9 min (13 faces) on 16 vCPUs (Intel Xeon), summing to 4.4 min.", "r²SCAN+rVV10 relaxation in a fixed cell, 7 runs (cell with vacuum): from 19 s (16 atoms, 24 k-points, 4 steps) to 68 s (48 atoms, 12 k-points, 5 steps) on 16 vCPUs (AMD EPYC), summing to 5.4 min.", "r²SCAN+rVV10 single point, 11 runs: from 12 s (16 atoms, 100 k-points) to 68 s (48 atoms, 20 k-points, cell with vacuum) on 16 vCPUs (AMD EPYC), summing to 6.1 min.", "r²SCAN+rVV10 single point, 5 runs: from 19 s (8 atoms, 175 k-points) to 41 s (24 atoms, 9 k-points, cell with vacuum) on 4 vCPUs (AMD EPYC), summing to 2.3 min.", "r²SCAN+rVV10 single point with band energies, 3 runs (cell with vacuum): from 38 s (24 atoms, 35 k-points, bands at 26 k-points) to 1.8 min (48 atoms, 20 k-points, bands at 16 k-points) on 16 vCPUs (AMD EPYC), summing to 3.5 min.", "r²SCAN+rVV10 single point with band energies (8 atoms, 108 k-points, bands at 1 k-point): 17 s on 4 vCPUs (AMD EPYC).", "HSE06 single point (8 atoms, 108 k-points): 31 s on 16 vCPUs (AMD EPYC).", "HSE06 single point, 3 runs (cell with vacuum): from 4.8 min (16 atoms, 12 k-points) to 11 min (32 atoms, 6 k-points) on 16 vCPUs (AMD EPYC), summing to 23 min.", "Together these used 12 vCPU-hours.", "These runs were for 4 cuts of its faces together."]}}